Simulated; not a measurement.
{"series": "Core levels of F-ended (0001) faces of semiconductors", "what_changes": "the compound", "about": "These values are gathered from the members' own records, and the series may have further members that aren't given here. A pair of members is compared in the methods that have both. The methods disagree on it if two put it in opposite orders, each by more than any stated margin, and it's otherwise too close to tell if one is within that margin. Signs are counted likewise. A percentage is null where the mean size is within the margin. Agreement between methods doesn't show that they're right.", "quantities": [{"quantity": "F 1s binding energy from the clean face's vacuum level, in eV", "methods_and_checks": ["Plane-wave PAW DFT in VASP 6.6.1, as the difference of total energies with and without a core hole, corrected on a surface for the hole's periodic images. Each functional takes the same structure, which r²SCAN+rVV10 in our DFT code relaxed, mostly from a learned potential's proposal. Each element's binding energies are tied to one measured line, so the functionals' agreement on their size shows little, and it's their changes between members that test them. The runs have a frozen core, and on our test molecules r²SCAN's 2p shifts of Al, Si, P and S were on average 6 to 7% larger than all-electron PySCF's, by up to 0.6 eV, and some metals' were off by as large a share or more. A small shift whose initial- and final-state parts nearly cancel can be off by a larger one. A member with unlike atoms of an element gives the sort that its note names. Unless the quantity names an element, that atom can be of another element from one member to the next, as the one that binds comes first. Outside metals each face has its own zero, its vacuum level, so a change of binding energy between faces includes that of their potentials, and spectra wouldn't show it as it stands. Members can differ in their site and coverage, and their own records have the known errors."], "members": [{"member": "AlN(0001), with three F for every four top Al atoms", "note": "1s of F bonded to Al; its own record has a doubt; its sort is unchecked against measurements", "r²SCAN": 690.78, "HSE06": 690.74, "PBEsol": 690.73}, {"member": "GaN(0001), with three F for every four top Ga atoms", "note": "1s of F bonded to Ga; its own record has a doubt; its sort is unchecked against measurements", "r²SCAN": 690.47, "HSE06": 690.45, "PBEsol": 690.44}, {"member": "fluorinated wurtzite ZnO(0001), with 5.6 bridging F per nm²", "note": "1s of F bonded to 3 Zn; its own record has a doubt; its sort is unchecked against measurements", "r²SCAN": 689.44, "HSE06": 689.35, "PBEsol": 689.44}], "agreement": {"margin": 0.1, "all methods": {"on_each_member's_sign": {"agree": 3, "disagree": 0}, "on_each_pair's_order": {"agree": 3, "disagree": 0}}, "HSE06 against r²SCAN": {"on_each_member's_sign": {"agree": 3, "disagree": 0}, "on_each_pair's_order": {"agree": 3, "disagree": 0}, "mean_difference": -0.05, "mean_absolute_difference_as_percent_of_the_mean_size": 0.0, "mean_absolute_difference_in_changes_between_members_as_percent_of_their_mean_size": 5.2}, "PBEsol against r²SCAN": {"on_each_member's_sign": {"agree": 3, "disagree": 0}, "on_each_pair's_order": {"agree": 3, "disagree": 0}, "mean_difference": -0.0267, "mean_absolute_difference_as_percent_of_the_mean_size": 0.0, "mean_absolute_difference_in_changes_between_members_as_percent_of_their_mean_size": 3.7}}}, {"quantity": "shift from the substrate's own line, of a top atom of the substrate's cation, metal or semiconductor, in eV", "methods_and_checks": ["Plane-wave PAW DFT in VASP 6.6.1, as the difference of total energies with and without a core hole, corrected on a surface for the hole's periodic images. Each functional takes the same structure, which r²SCAN+rVV10 in our DFT code relaxed, mostly from a learned potential's proposal. Each element's binding energies are tied to one measured line, so the functionals' agreement on their size shows little, and it's their changes between members that test them. The runs have a frozen core, and on our test molecules r²SCAN's 2p shifts of Al, Si, P and S were on average 6 to 7% larger than all-electron PySCF's, by up to 0.6 eV, and some metals' were off by as large a share or more. A small shift whose initial- and final-state parts nearly cancel can be off by a larger one. A member with unlike atoms of an element gives the sort that its note names. Unless the quantity names an element, that atom can be of another element from one member to the next, as the one that binds comes first. Outside metals each face has its own zero, its vacuum level, so a change of binding energy between faces includes that of their potentials, and spectra wouldn't show it as it stands. Members can differ in their site and coverage, and their own records have the known errors."], "members": [{"member": "AlN(0001), with three F for every four top Al atoms", "note": "2p3/2 of Al bonded to 3 N and 2 F; its own record has a doubt; its sort is unchecked against measurements. Its polar slab has a field that, by a PBEsol test of one ending, lowers the top's lines against the substrate's own by roughly 0.55 eV, which can be most of a shift.", "r²SCAN": 1.29, "HSE06": 1.33, "PBEsol": 1.2}, {"member": "GaN(0001), with three F for every four top Ga atoms", "note": "2p3/2 of Ga bonded to 3 N and 2 F; its own record has a doubt; its sort is unchecked against measurements. Its polar slab has a field that, by a PBEsol test of one ending, lowers the top's lines against the substrate's own by roughly 0.2 eV, which can be most of a shift.", "r²SCAN": 0.72, "HSE06": 0.78, "PBEsol": 0.63}, {"member": "fluorinated wurtzite ZnO(0001), with 5.6 bridging F per nm²", "note": "2p3/2 of Zn bonded to 3 O and 2 F; its own record has a doubt; its sort is unchecked against measurements. Its polar slab has a field that, by a PBEsol test of one ending, lowers the top's lines against the substrate's own by roughly 0.2 eV, which can be most of a shift.", "r²SCAN": 0.5, "HSE06": 0.58, "PBEsol": 0.39}], "agreement": {"margin": 0.1, "all methods": {"on_each_member's_sign": {"agree": 3, "disagree": 0}, "on_each_pair's_order": {"agree": 3, "disagree": 0}}, "HSE06 against r²SCAN": {"on_each_member's_sign": {"agree": 3, "disagree": 0}, "on_each_pair's_order": {"agree": 3, "disagree": 0}, "mean_difference": 0.06, "mean_absolute_difference_as_percent_of_the_mean_size": 7.2, "mean_absolute_difference_in_changes_between_members_as_percent_of_their_mean_size": 5.1}, "PBEsol against r²SCAN": {"on_each_member's_sign": {"agree": 3, "disagree": 0}, "on_each_pair's_order": {"agree": 3, "disagree": 0}, "mean_difference": -0.0967, "mean_absolute_difference_as_percent_of_the_mean_size": 11.6, "mean_absolute_difference_in_changes_between_members_as_percent_of_their_mean_size": 2.5}}}, {"quantity": "shift from the substrate's own line, of a top atom of the substrate's anion, in eV", "methods_and_checks": ["Plane-wave PAW DFT in VASP 6.6.1, as the difference of total energies with and without a core hole, corrected on a surface for the hole's periodic images. Each functional takes the same structure, which r²SCAN+rVV10 in our DFT code relaxed, mostly from a learned potential's proposal. Each element's binding energies are tied to one measured line, so the functionals' agreement on their size shows little, and it's their changes between members that test them. The runs have a frozen core, and on our test molecules r²SCAN's 2p shifts of Al, Si, P and S were on average 6 to 7% larger than all-electron PySCF's, by up to 0.6 eV, and some metals' were off by as large a share or more. A small shift whose initial- and final-state parts nearly cancel can be off by a larger one. A member with unlike atoms of an element gives the sort that its note names. Unless the quantity names an element, that atom can be of another element from one member to the next, as the one that binds comes first. Outside metals each face has its own zero, its vacuum level, so a change of binding energy between faces includes that of their potentials, and spectra wouldn't show it as it stands. Members can differ in their site and coverage, and their own records have the known errors."], "members": [{"member": "AlN(0001), with three F for every four top Al atoms", "note": "1s of N bonded to 4 Al; the mean of 5 at -0.45 and 7 at 0.06 in r²SCAN; its own record has a doubt; its sort is unchecked against measurements. Its polar slab has a field that, by a PBEsol test of one ending, lowers the top's lines against the substrate's own by roughly 0.55 eV, which can be most of a shift.", "r²SCAN": -0.15, "HSE06": -0.14, "PBEsol": -0.14}, {"member": "GaN(0001), with three F for every four top Ga atoms", "note": "1s of N bonded to 4 Ga; the mean of 5 at -0.34 and 7 at 0.05 in r²SCAN; its own record has a doubt; its sort is unchecked against measurements. Its polar slab has a field that, by a PBEsol test of one ending, lowers the top's lines against the substrate's own by roughly 0.2 eV, which can be most of a shift.", "r²SCAN": -0.11, "HSE06": -0.1, "PBEsol": -0.11}, {"member": "fluorinated wurtzite ZnO(0001), with 5.6 bridging F per nm²", "note": "1s of O bonded to 4 Zn; the mean of 6 at -0.17 and 6 at 0.03 in r²SCAN; its own record has a doubt; its sort is unchecked against measurements. Its polar slab has a field that, by a PBEsol test of one ending, lowers the top's lines against the substrate's own by roughly 0.2 eV, which can be most of a shift.", "r²SCAN": -0.07, "HSE06": -0.04, "PBEsol": -0.08}], "agreement": {"margin": 0.1, "all methods": {"on_each_member's_sign": {"agree": 1, "disagree": 0, "too_close_to_tell": 2}, "on_each_pair's_order": {"agree": 0, "disagree": 0, "too_close_to_tell": 3}}, "HSE06 against r²SCAN": {"on_each_member's_sign": {"agree": 1, "disagree": 0, "too_close_to_tell": 2}, "on_each_pair's_order": {"agree": 0, "disagree": 0, "too_close_to_tell": 3}, "mean_difference": 0.0167, "mean_absolute_difference_as_percent_of_the_mean_size": 15.2, "mean_absolute_difference_in_changes_between_members_as_percent_of_their_mean_size": null}, "PBEsol against r²SCAN": {"on_each_member's_sign": {"agree": 2, "disagree": 0, "too_close_to_tell": 1}, "on_each_pair's_order": {"agree": 0, "disagree": 0, "too_close_to_tell": 3}, "mean_difference": 0.0, "mean_absolute_difference_as_percent_of_the_mean_size": 6.1, "mean_absolute_difference_in_changes_between_members_as_percent_of_their_mean_size": null}}}]}